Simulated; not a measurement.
{"formula": "MgPd5", "space_group": "C2/m", "property": "relaxed structure and formation energy", "method": {"name": "r²SCAN", "program": "dft", "known_error": "On alloys and other crystals with few anions or none in our tests, it missed measured formation enthalpies by 0.05 eV per atom and volumes by 1.5% on average. Its competing phases and elements may have used any of our builds. Put on one zero, their energies agreed within 0.13 meV per atom in nine of ten, but about one magnetic run in fifty ended in another state."}, "notes": ["A learned potential took the relaxation's first steps, and DFT finished it. No distortion of lower symmetry was looked for, except any that an order of spins or orbitals brings, so the crystal may be unstable against one.", "The hull is built from a list of measured and predicted phases of these elements, in the same method. Most of those were relaxed by a learned potential and then loosely by DFT, which in a few left the potential's cell as it was.", "In our tests the cohesive energies of 22 transition metals missed by 0.4 eV per atom on average, and a compound carries its elements' errors in proportion.", "The states at the Fermi level are averaged over about 0.1 eV.", "A label such as Pd1 counts that element's sites, in the structure's order.", "The formation energy is relative to hcp Mg and fcc Pd (ferromagnetic in r²SCAN, unlike the real metal; the moments lower that metal by about 10 meV per Pd atom)."], "structure": {"cell": {"a": 4.802, "b": 8.344, "c": 4.802, "beta": 109.91}, "sites": [["Mg", "2a", 0, 0, 0], ["Pd", "2d", 0, 0.5, 0.5], ["Pd", "4g", 0, 0.3344, 0], ["Pd", "4h", 0, 0.1673, 0.5]], "relaxed_in": "r²SCAN", "before_relaxation": {"source": "a calculated one from the Alexandria database", "space_group": "C2/m", "cell": {"a": 4.849, "b": 8.42, "c": 4.85, "beta": 109.98}, "sites": [["Mg", "2a", 0, 0, 0], ["Pd", "2d", 0, 0.5, 0.5], ["Pd", "4g", 0, 0.3339, 0], ["Pd", "4h", 0, 0.1678, 0.5]]}}, "values": {"formation_energy_eV_per_atom": -0.33, "energy_above_hull_meV_per_atom": 2, "cohesive_energy_eV_per_atom": 4.03, "band_gap_eV": 0.0, "states_at_fermi_level_per_eV_per_atom": 1.21, "unenhanced_sommerfeld_coefficient_mJ_per_K2_per_mol_of_atoms": 2.84, "density_g_per_cm3": 10.21, "volume_Å3_per_atom": 15.08, "magnetic_order": "none", "dimensions_of_bonding": 3, "is_polar": false, "nearest_neighbours_Å": {"Mg–Pd": 2.76, "Pd–Pd": 2.76}, "neighbours": {"Mg": "12 Pd at 2.76 to 2.79 Å [cuboctahedron]", "Pd1": "2 Mg at 2.76 Å and 10 Pd (4 at 2.77 and 6 at 2.78 Å) [cuboctahedron]", "Pd2": "9 Pd (3 at 2.76, 2 at 2.77 and 4 at 2.78 Å) and 3 Mg (2 at 2.77 and 1 at 2.79 Å) [cuboctahedron]", "Pd3": "10 Pd at 2.76 to 2.79 Å and 2 Mg at 2.78 Å [cuboctahedron]"}, "lowest_mixture_of_other_formulas": [{"formula": "MgPd7", "space_group": "Fm-3m", "share_of_atoms": 0.667, "formation_energy_eV_per_atom": -0.263, "structure_is_by_analogy": true}, {"formula": "MgPd3", "space_group": "I4/mmm", "share_of_atoms": 0.333, "formation_energy_eV_per_atom": -0.471, "structure_is_from": "the Materials Project"}], "energy_above_that_mixture_meV_per_atom": 2}, "notes_on_the_results": {"notes": ["Another structure of this formula, one from Alexandria in space group Cmmm, lies 4 meV per atom below the crystal, which counts as a tie, and has nearly the same volume.", "No lower state came from starting with parallel or opposed spins. The first, coarse run had moments, which died in the relaxation."]}, "run_times": {"relaxation_and_ground_state": ["The learned potential PET-MAD, first guess at the structure, which DFT may not use (6 atoms): 8 s on 4 vCPUs (Intel Xeon).", "r²SCAN single point, 11 runs (6 atoms): from 8 s (360 k-points, light settings) to 26 s (360 k-points, spin-polarised, light settings) on 4 vCPUs (AMD EPYC), summing to 3.5 min.", "r²SCAN relaxation, 3 runs (6 atoms): from 15 s (972 k-points, 5 steps) to 23 s (8×8×8 k-mesh, spin-polarised, 4 steps) on 16 vCPUs (AMD EPYC), summing to 60 s.", "r²SCAN single point with band energies (6 atoms, 8×8×8 k-mesh, bands at 654 k-points): 14 s on 16 vCPUs (AMD EPYC).", "Together these used 34 vCPU-minutes."]}}